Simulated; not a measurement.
{"formula": "SmPd2Al3", "space_group": "P6/mmm", "property": "sound speeds, the Debye temperature, and rough estimates of the thermal conductivity", "method": {"name": "Christoffel's equation for sound, starting from the crystal as relaxed in SCAN", "program": "VASP 6.6.1", "run_in": "SCAN", "by_quantity": ["Debye temperature, longitudinal speed of sound, transverse speed of sound: SCAN, from the elastic constants"], "in_general": "The elastic constants, from strained cells in the ground state's own method, give the speeds and the Debye temperature. Cahill's model gives the conductivity of a glass, and Slack's formula a rough one for the crystal, with no scattering calculated and the anharmonicity guessed from Poisson's ratio. In our test on 51 measured crystals, with r²SCAN's elastic constants, Slack's was typically off by a factor of 2.6, either way. The ground state's own program gives the stresses. Our own scripts fit the elastic constants to them, and apply the published formulas.", "caveats": ["Our PAW files hold the 4f electrons of Sm in the core, as those of a trivalent ion, so its 4f moments and levels are left out unless a method treats that shell by name."]}, "structure": {"cell": {"a": 5.414, "c": 4.144}, "sites": [["Sm", "1a", 0, 0, 0], ["Pd", "2c", "1/3", "2/3", 0], ["Al", "3g", 0.5, 0, 0.5]], "relaxed_in": "SCAN", "starting_structure": "a measured one from the Crystallography Open Database"}, "values": {"longitudinal_sound_speed_of_a_polycrystal_in_km/s": 5.53, "shear_sound_speed_of_a_polycrystal_in_km/s": 3.07, "Debye_mean_of_the_sound_speeds_in_km/s": 3.41, "highest_sound_speed_in_any_direction_in_km/s": 6.04, "lowest_sound_speed_in_any_direction_in_km/s": 2.91, "acoustic_impedance_of_a_polycrystal_in_MRayl": 38.8, "Debye_temperature_from_the_elastic_constants_in_K": 391, "least_lattice_thermal_conductivity_at_300_K_by_Cahill's_model_in_W/(m_K)": 0.86, "lattice_thermal_conductivity_at_300_K_by_Slack's_formula_in_W/(m_K)": null}, "notes_on_the_results": {"notes": ["Sound, from the elastic constants by VASP's SCAN: in a polycrystal 5.53 km/s lengthwise and 3.07 in shear, from a bulk modulus of 126 GPa, a shear modulus of 66.1 GPa and a density of 7.01 g/cm³. Its acoustic impedance is 38.8 MRayl.", "The three waves' speeds in km/s are 5.29, 3.16 and 2.91 along a; 6.04, 3.16 and 3.16 along c. Over all directions they range from 2.91 to 6.04.", "Debye temperature: 391 K, from a mean speed of 3.41 km/s, which is over the single crystal's directions and weights the slowest waves most.", "Cahill's model gives 0.86 W/(m K) at 300 K for the conductivity that its lattice would have as a glass, which is roughly the least that it could have.", "In SCAN it is a metal, whose electrons carry and scatter heat, so Slack's estimate is left out."]}, "run_times": {"this_calculation": ["The learned potential PET-OMat, finite-difference Hessian to precondition DFT's relaxation, 4 runs (6 atoms): 1 to 8 s each on 4 vCPUs (AMD EPYC), summing to 18 s.", "VASP, SCAN relaxation in a fixed cell for the elastic constants, 2 runs (6 atoms, 2,704 k-points, 1 step): 2.1 to 3.0 min each on 16 vCPUs (AMD EPYC).", "VASP, SCAN relaxation in a fixed cell for the elastic constants, 2 runs (6 atoms, 2,704 k-points, 2 steps): 8.1 to 11 min each on 32 vCPUs (Intel Xeon).", "Together these used 11 vCPU-hours."]}}